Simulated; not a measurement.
{"formula": "Ti6Ir5Zn", "space_group": "C2/m", "property": "relaxed structure and formation energy", "method": {"name": "r²SCAN", "program": "dft", "known_error": "On alloys and other crystals with few anions or none in our tests, it missed measured formation enthalpies by 0.05 eV per atom and volumes by 1.5% on average. Its competing phases and elements may have used any of our builds. Put on one zero, their energies agreed within 0.13 meV per atom in nine of ten, but about one magnetic run in fifty ended in another state."}, "notes": ["A learned potential took the relaxation's first steps, and DFT finished it. No distortion of lower symmetry was looked for, except any that an order of spins or orbitals brings, so the crystal may be unstable against one.", "The values with spin–orbit coupling rest on a further run, with no atom moved. All the others leave it out.", "The hull is built from a list of measured and predicted phases of these elements, in the same method. Most of those were relaxed by a learned potential and then loosely by DFT, which in a few left the potential's cell as it was.", "In our tests the cohesive energies of 22 transition metals missed by 0.4 eV per atom on average, and a compound carries its elements' errors in proportion.", "The states at the Fermi level are averaged over about 0.1 eV.", "A label such as Ti1 counts that element's sites, in the structure's order.", "The formation energy is relative to ω-Ti (lower in r²SCAN than its usual form), fcc Ir and hcp Zn.", "Our list of phases has no other structure of this formula, so none was compared."], "values": {"formation_energy_eV_per_atom": -0.848, "energy_above_hull_meV_per_atom": 3, "cohesive_energy_eV_per_atom": 6.28, "band_gap_eV": 0.0, "states_at_fermi_level_per_eV_per_atom": 0.42, "unenhanced_sommerfeld_coefficient_mJ_per_K2_per_mol_of_atoms": 0.98, "density_g_per_cm3": 12.17, "volume_Å3_per_atom": 14.94, "magnetic_order": "none", "formation_energy_with_spin_orbit_eV_per_atom": -0.844, "band_gap_with_spin_orbit_eV": 0.0, "states_at_fermi_level_with_spin_orbit_per_eV_per_atom": 0.43, "dimensions_of_bonding": 3, "is_polar": false, "nearest_neighbours_Å": {"Ti–Ir": 2.56, "Ti–Zn": 2.69}, "neighbours": {"Ti1": "6 Ir (2 at 2.56, 2 at 2.60 and 2 at 2.70 Å), 2 Zn at 2.69 Å and 6 Ti at 2.93 to 3.30 Å", "Ti2": "7 Ir at 2.63 to 2.79 Å, 6 Ti at 2.71 to 3.46 Å and 1 Zn at 2.76 Å", "Ir1": "8 Ti (4 at 2.70 and 4 at 2.75 Å), 2 Zn at 2.95 Å and 4 Ir (2 at 3.07 and 2 at 3.14 Å)", "Ir2": "8 Ti at 2.60 to 2.76 Å and 5 Ir at 2.95 to 3.14 Å", "Ir3": "8 Ti (2 at 2.56, 2 at 2.63 and 4 at 2.79 Å), 3 Ir (2 at 2.95 and 1 at 2.98 Å) and 2 Zn at 3.07 and 3.10 Å", "Zn": "8 Ti (4 at 2.69 and 4 at 2.76 Å) and 6 Ir (2 at 2.95, 2 at 3.07 and 2 at 3.10 Å)"}, "lowest_mixture_of_other_formulas": [{"formula": "TiIr", "space_group": "Cmmm", "share_of_atoms": 0.75, "formation_energy_eV_per_atom": -0.957, "structure_is_from": "OQMD"}, {"formula": "Ti2Ir", "space_group": "I4/mmm", "share_of_atoms": 0.125, "formation_energy_eV_per_atom": -0.781, "structure_is_by_analogy": true}, {"formula": "TiZn2", "space_group": "P6_3/mmc", "share_of_atoms": 0.125, "formation_energy_eV_per_atom": -0.29, "structure_is_from": "the Materials Project"}], "energy_above_that_mixture_meV_per_atom": 3}, "structure": {"cell": {"a": 13.833, "b": 5.897, "c": 4.518, "beta": 103.33}, "sites": [["Ti", "4g", 0, 0.2518, 0], ["Ti", "8j", 0.1731, 0.2487, 0.6389], ["Ir", "2c", 0, 0, 0.5], ["Ir", "4i", 0.1586, 0, 0.1226], ["Ir", "4i", 0.3437, 0, 0.8937], ["Zn", "2d", 0, 0.5, 0.5]], "relaxed_in": "r²SCAN", "before_relaxation": {"source": "a calculated one from the Alexandria database", "space_group": "C2/m", "cell": {"a": 13.934, "b": 5.903, "c": 4.554, "beta": 103.34}, "sites": [["Ti", "4g", 0, 0.2516, 0], ["Ti", "8j", 0.173, 0.2485, 0.6388], ["Ir", "2c", 0, 0, 0.5], ["Ir", "4i", 0.1591, 0, 0.1234], ["Ir", "4i", 0.343, 0, 0.8917], ["Zn", "2d", 0, 0.5, 0.5]]}}, "notes_on_the_results": {"notes": ["No lower state came from starting with parallel or opposed spins. The first, coarse run had moments, which died in the relaxation."]}, "run_times": {"relaxation_and_ground_state": ["The learned potential PET-MAD, first guess at the structure, which DFT may not use (12 atoms): 14 s on 4 vCPUs (AMD EPYC).", "r²SCAN single point, 2 runs (12 atoms): 16 s (192 k-points, light settings) and 24 s (60 k-points, spin-polarised) on 4 vCPUs (AMD EPYC).", "r²SCAN single point, 9 runs: from 9 s (12 atoms, 192 k-points, spin-polarised, light settings) to 28 s (24 atoms, 96 k-points, spin-polarised, light settings) on 16 vCPUs (AMD EPYC), summing to 2.6 min.", "r²SCAN relaxation, 2 runs (12 atoms, 216 k-points, spin-polarised, 8 steps): 28 to 40 s each on 16 vCPUs (AMD EPYC).", "r²SCAN single point with band energies (12 atoms, 243 k-points, bands at 320 k-points): 17 s on 16 vCPUs (AMD EPYC).", "r²SCAN single point with density of states (12 atoms, 100 k-points, 800-point k-mesh for the density of states): 18 s on 16 vCPUs (AMD EPYC).", "r²SCAN+SOC single point with density of states (12 atoms, 100 k-points, 800-point k-mesh for the density of states): 52 s on 16 vCPUs (AMD EPYC).", "Together these used 86 vCPU-minutes."]}}